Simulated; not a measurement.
{"formula": "NaCoFeF6", "space_group": "P-31c", "property": "altermagnetism and spin splitting", "method": {"name": "r²SCAN+U (U = 2.3 eV on Co and 2.5 eV on Fe)", "program": "dft", "known_error": "Its classing of a given order agreed with a second analysis for all 137 antiferromagnets in our tests, so it is as sure as the calculated order and structure."}, "notes": ["These values belong to the calculated collinear order, which may well not be the real one, and another order would have others.", "In the calculated order, spins are parallel out to 3.04 Å, and opposed in all of the Co–Fe pairs at 4.78 Å and in none of the Co–Co pairs at 5.27 Å. The real crystal's pattern can be another.", "The remaining notes are on the crystal's structure and ground state.", "In our tests on five chlorides and bromides, the gap in r²SCAN with a U was up to 1.5 eV too narrow. We have tested no fluoride, whose gap may be several eV too narrow.", "r²SCAN+U can choose the wrong magnetic order, or give one to a crystal that really has none."], "caution": "The crystal's structure or ground state is in some doubt; see the notes after the results.", "values": {"is_altermagnet": false, "largest_spin_moment_within_a_sphere_μB": 4.1}, "structure": {"cell": {"a": 5.273, "c": 9.562}, "sites": [["Na", "2b", 0, 0, 0], ["Co", "2c", "1/3", "2/3", 0.25], ["Fe", "2d", "2/3", "1/3", 0.25], ["F", "12i", 0.0144, 0.3647, 0.64]], "relaxed_in": "r²SCAN+U (U = 2.3 eV on Co and 2.5 eV on Fe)", "starting_structure": "a calculated one from the Alexandria database"}, "ground_state": {"method": "r²SCAN+U", "program": "dft", "energy_above_hull_meV_per_atom": 17, "magnetic_order": "antiferromagnetic", "kind_of_order_is_decided_in_this_method": false}, "notes_on_the_results": {"notes": ["It isn't an altermagnet, since an inversion takes one spin's atoms to the other's, which makes the two spins' bands the same at every k-point. None of the orders that were searched is one.", "The remaining notes are on the crystal's structure and ground state.", "The magnetic order is undecided, since the lowest states are too close to rank with confidence."]}}